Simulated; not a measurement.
{"formula": "YFe2Ni", "space_group": "R-3m", "property": "orbital make-up of the electronic states", "method": {"name": "r²SCAN, with Löwdin's projections of the states", "program": "our DFT code", "known_error": "In our tests on 61 crystals, our DFT code and VASP agreed within 0.05 eV on a centre and 1 point on a share nine times in ten, but another choice of orbitals often changes a share by 10 to 60% of itself, and typically moves a centre by 0.1 eV, or by 0.3 for an early metal's d and 0.7 for a metal's p."}, "notes": ["Our DFT code projects the states on free atoms' orbitals, made orthogonal by Löwdin's method, and our own script averages over energy, so counts and shares are approximate.", "A shell's centre is the mean energy of the middle 80% of its filled states, over all its element's atoms, and its marks are the means around their 10% and 90% points. Its count includes its share of the bonds, so a formally empty shell has one too.", "Energies are from the Fermi level, and states are counted down to −12 eV, or −17 for Y 4d. A shell may have gaps between its marks, so its centre is a mean and needn't be a level. Weight in a distant band can pull a mark far out, and the centre too.", "Densities of states are of both spins, and are converged to about 5%, except beside narrow peaks and in dips. Those at the Fermi level are averaged over about 0.1 eV, so beside a steep edge they take in its tail.", "The rest of the states lies in shells that aren't named, such as most elements' outer s, or in no orbital, as between the atoms. Most metals' empty p shells aren't projected on, so their neighbours' counts and shares take in part of that weight.", "The d shell of Y is wide enough to take in part of the neighbours' states, so its weight in the filled states and at the Fermi level can be too high.", "The remaining notes are on the crystal's structure and ground state.", "r²SCAN puts the magnetic metals Cr, Fe and Co too low in energy beside many of their compounds, so one that has been made can seem unstable, most of all where that element is among its competing phases.", "r²SCAN can give a metal moments that are too large, or that the real one lacks, and can choose the wrong order."], "values": {"filled_shells": {"Y 4d": {"electrons_per_atom": 2.4, "centre_eV": -2.28, "lower_mark_eV": -4.6, "upper_mark_eV": -0.5}, "Fe 3d": {"electrons_per_atom": 6.7, "centre_eV": -2.68, "lower_mark_eV": -4.3, "upper_mark_eV": -0.8}, "Ni 3d": {"electrons_per_atom": 8.8, "centre_eV": -2.31, "lower_mark_eV": -3.7, "upper_mark_eV": -1.2}}, "states_at_the_fermi_level_per_eV_per_atom": 0.72, "mean_states_per_eV_per_atom_in_ranges_from_the_fermi_level": {"−1.5 to 0 eV": 1.0, "−0.3 to 0 eV": 0.62, "0 to 0.3 eV": 0.79, "0 to 1.5 eV": 0.87}, "shares_at_the_fermi_level_percent": {"Fe 3d": 52, "Ni 3d": 16, "Y 4d": 15, "the rest": 17}, "states_at_the_fermi_level_per_eV_per_atom_of_its_element": {"Y 4d": 0.43, "Fe 3d": 0.74, "Ni 3d": 0.47}}, "structure": {"cell": {"a": 5.06, "c": 24.97}, "sites": [["Y", "3a", 0, 0, 0], ["Y", "6c", 0, 0, 0.1419], ["Fe", "18h", 0.1673, 0.8327, 0.2521], ["Ni", "3b", 0, 0, 0.5], ["Ni", "6c", 0, 0, 0.3319]], "relaxed_in": "r²SCAN", "starting_structure": "a calculated one from the Open Quantum Materials Database"}, "ground_state": {"method": "r²SCAN", "program": "our DFT code", "energy_above_hull_meV_per_atom": 98, "magnetic_order": "ferromagnetic"}, "notes_on_the_results": {"notes": ["Within 1.5 eV of the Fermi level the density of states, per eV and atom and averaged over about 0.1 eV, is highest (1.55) at −1.35 eV. Within 1.5 eV of the Fermi level it is lowest (0.57) at −0.20 eV."]}, "run_times": {"this_property": ["Our DFT code, r²SCAN single point with density of states (12 atoms, 8×8×8 k-mesh, 15×15×15 k-mesh for the density of states, spin-polarised): 2.0 min on 16 vCPUs (Intel Xeon)."]}}